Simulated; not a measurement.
{"formula": "Sc3FePd2", "space_group": "P4/mmm", "property": "electric field gradients and quadrupole couplings", "method": {"name": "r²SCAN", "program": "our DFT code", "known_error": "In our tests on 74 crystals, none a known magnet or with a U, 83 quadrupole couplings lay typically 10% from the measured ones, but small ones can be far off, and in four salts with nearly degenerate d orbitals Fe's Mössbauer splittings were mostly 1.6 to 3 times too large."}, "notes": ["The gradients are for atoms at rest. Vzz is the tensor's principal value of largest size. A coupling is the size of eQVzz/h, for the isotope's tabulated quadrupole moment Q (Stone, IAEA, INDC(NDS)-0833, 2021). A site's number counts its element's sites in the structure's order.", "The gradient at Pd is what is left of large parts that cancel. In our repeats of gradients over 0.3 × 10²¹ V/m² that passed our other checks, our DFT code's and VASP's sizes differed by over a quarter at 3 of 36 sites of Pd and 12 of 55 of Pt.", "The gradients are those of the magnetic state, whose order, uneven filling of the orbitals or slight distortion can give a site a gradient or an asymmetry that the structure's symmetry forbids. Where it makes a site's atoms differ, the largest is given. An NQR line leaves out the hyperfine field of that order, which would split it.", "The remaining notes are on the crystal's structure and ground state.", "r²SCAN puts the magnetic metals Cr, Fe and Co too low in energy beside many of their compounds, so one that has been made can seem unstable, most of all where that element is among its competing phases.", "r²SCAN can give a metal moments that are too large, or that the real one lacks, and can choose the wrong order."], "caution": "Some of these results are doubtful; see the notes after them.", "values": {"sites": {"Sc1": {"Vzz_1e21_V_per_m2": 0.89, "asymmetry": 0.0, "Vzz_axis": "along c", "isotope": "45Sc", "quadrupole_coupling_size_MHz": 4.74, "highest_NQR_line_MHz": 1.02}, "Sc2": {"Vzz_1e21_V_per_m2": 0.34, "asymmetry": 0.0, "Vzz_axis": "along c (towards a neighbouring Sc)", "isotope": "45Sc", "quadrupole_coupling_size_MHz": 1.82, "highest_NQR_line_MHz": 0.39}, "Fe": {"Vzz_1e21_V_per_m2": 0.69, "asymmetry": 0.0}, "Pd": {"Vzz_1e21_V_per_m2": -3.02, "asymmetry": 0.0, "isotope": "105Pd", "quadrupole_coupling_size_MHz": 48.2, "highest_NQR_line_MHz": 14.4}}}, "structure": {"cell": {"a": 3.264, "c": 9.772}, "sites": [["Sc", "1a", 0, 0, 0], ["Sc", "2g", 0, 0, 0.3414], ["Fe", "1d", 0.5, 0.5, 0.5], ["Pd", "2h", 0.5, 0.5, 0.1639]], "relaxed_in": "r²SCAN", "starting_structure": "a calculated one from the Alexandria database"}, "ground_state": {"method": "r²SCAN", "program": "our DFT code", "energy_above_hull_meV_per_atom": 68, "magnetic_order": "ferromagnetic"}, "notes_on_the_results": {"notes": ["At Sc2, a coarser mesh of k-points changes the gradient by 6%.", "At Fe and Pd, a coarser mesh of k-points may change the gradient by up to a quarter, or by 0.04 × 10²¹ V/m² where it is small."]}, "run_times": {"this_property": ["Our DFT code, r²SCAN single point with electric field gradients, 2 runs (6 atoms, spin-polarised): 39 s (1,800 k-points) and 74 s (3,888 k-points) on 16 vCPUs (AMD EPYC)."]}}